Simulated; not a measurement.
{"formula": "YPd", "space_group": "Pm-3m", "property": "Bader charges", "method": {"name": "r²SCAN, with Bader's analysis of the density", "program": "our DFT code", "known_error": "In our tests on over 100 crystals, our DFT code's and VASP's mean charges of an element differed by 0.01 e in the median, and by about 0.3 e at most, in perchlorates, where our DFT code's match a calculation with all the electrons."}, "notes": ["A Bader charge is not an oxidation state: in a salt it's usually smaller, and in an alloy it also counts how the atoms share the space.", "Our own script averages the atoms' charges, and gives any maximum of the density on a bond between two like atoms of a non-metal or metalloid to those atoms.", "Electrons between the atoms, as in an electride, count as an atom's unless the density has a maximum there."], "values": {"mean_charges_e": {"Y": 1.65, "Pd": -1.65}, "mean_basin_volumes_Å3": {"Y": 15.5, "Pd": 27.3}}, "structure": {"cell": {"a": 3.498}, "sites": [["Y", "1a", 0, 0, 0], ["Pd", "1b", 0.5, 0.5, 0.5]], "relaxed_in": "r²SCAN", "starting_structure": "a calculated one from the Alexandria database"}, "ground_state": {"method": "r²SCAN", "program": "our DFT code", "energy_above_hull_meV_per_atom": 34, "magnetic_order": "none"}, "notes_on_the_results": {"notes": ["The remaining notes are on the crystal's structure and ground state.", "The crystal lies 34 meV per atom above another structure of this formula, one from the Materials Project in space group Cmcm."]}, "run_times": {"this_property": ["Our DFT code, r²SCAN single point with Bader charges (2 atoms, 5,324 k-points): 7 s on 4 vCPUs (Intel Xeon)."]}}